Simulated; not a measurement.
{"material": "R-3m PdCoO₂(0001) on Pm-3m ThRh₃(111)", "family": "joints between two conductors", "design": {"substrate": "ThRh3", "film": "PdCoO2", "fit": 1}, "method": "One abrupt interface between two stoichiometric slabs in vacuum, at 0 K, with the film strained to the substrate. Indices are on the axes of each space group's standard setting. Each crystal was relaxed beforehand in r²SCAN+rVV10 in VASP. The learned potential PET-MAD ranked its faces and endings, and with D3 chose the arrangement, and but for magnetic metals and some other magnets set the film's thinning and inner displacements and each slab's far face, which DFT holds as they are. r²SCAN+rVV10 in our DFT code (PAW, 480 eV, dipole correction) relaxed up to 6 Å on each side of the interface, and the same atoms of each slab alone, for up to three pairs of endings. The values are those of the pair with the highest work of separation less the cost of its two cuts, which is the potential's less what the bare slabs gain in DFT.", "check_against_measurements": {"summary": "The works were compared with published values for 30 pairs. The 6 pairs of solid elements, whose values rest on estimated surface energies, were 0.27 J/m² off (root mean square), but the 24 of a metal on a carbide, nitride or boride, mostly measured as liquid drops and then raised by 28% (the median by which the solid metals' calculated surface energies exceed their liquids' measured surface tensions), were 1.3 J/m² too high on average, and their differences hardly beat predicting none (1.15 against 1.26 J/m²). The work functions of 41 faces, nearly all of elements, were 0.31 eV off, and 0.11 eV too low on average. Works between other compounds, and the distance, are unchecked. About a fifth of the library was added after this comparison: most of its magnets, ordered alloys and semimetals, every crystal of over 24 atoms, and those with Pr, Nd or a noble gas.", "properties": {"work of separation": {"bar": "missed, with an error in a change of 1.18 J/m², against a bar of 0.45 and 1.44 for predicting no change", "least_change_taken_as_resolved": "1.45 J/m²"}, "contact potential": {"bar": "missed, with an error in a change of 0.41 eV, against a bar of 0.30 and 0.82 for predicting no change", "least_change_taken_as_resolved": "0.45 eV"}}}, "warnings": ["Nothing tests how far the two crystals would react in time, or whether this interface could be grown. Other faces, endings or oxygen contents can give very different values."], "substrate": {"formula": "ThRh3", "space_group": "Pm-3m", "lattice_lengths_A": [4.095, 4.095, 4.095], "face": "(111)", "cells_in_the_ending": 1, "outer_planes_before_relaxing": "ThRh₃, ThRh₃ at 2.4 Å", "on_the_relaxed_bare_face": "each element's outermost atom lies at a depth of 0.0 Å for Th and 0.2 Å for Rh", "bare_work_function_eV": 3.93}, "film": {"formula": "PdCoO2", "space_group": "R-3m", "lattice_lengths_A": [2.817, 2.817, 17.74], "face": "(0001)", "cells_in_the_ending": 1, "outer_planes_before_relaxing": "Pd, O at 2.0 Å, Co at 3.0 Å", "on_the_relaxed_bare_face": "each element's outermost atom lies at a depth of 0.0 Å for Pd, 2.0 Å for O and 2.9 Å for Co", "note": "The lattice lengths are the unstrained crystal's, and the bare levels the strained film's.", "bare_work_function_eV": 4.33}, "fit": "4 cells of PdCoO₂(0001) on 1 of ThRh₃(111), with [11-20] along [10-1], in 29.0 Å² and 52 atoms; the film is strained by +2.8% and +2.8% in the plane and −0.9% along its normal", "values": {"work_of_separation_J_per_m2": 4.52, "shortest_distance_across_A": 2.73, "contact_potential_eV": 0.4}, "standard_errors": {}, "definitions": {"work_of_separation_J_per_m2": "The energy to part the interface into two relaxed slabs, with the film still strained.", "shortest_distance_across_A": "The shortest distance between an atom of the substrate and one of the film.", "contact_potential_eV": "The film's work function less the substrate's, on the bare faces that join."}, "search": ["the learned potential PET-MAD, with D3's dispersion, relaxed 32 placings of 2 pairs of endings, and has a work of separation of 4.44 J/m² for this one", "ThRh₃ ends, before relaxing and in one cell of its face, in ThRh₃, ThRh₃ at 2.4 Å", "PdCoO₂ ends, before relaxing and in one cell of its face, in Pd, O at 2.0 Å, Co at 3.0 Å"], "other_endings": ["in the same DFT with PdCoO₂ ending in O, Co at 1.0 Å, O at 1.9 Å, which ranks 0.53 J/m² behind: contact potential +3.94 eV and work of separation 4.03 J/m², with a bare work function of 7.87 eV for PdCoO₂ and O–Rh nearest across (its joined cell's furthest atom, of Th, moved 0.10 Å)"], "bonding": "shortest distance across 2.73 Å (Pd–Rh, the film's atom first); contacts within 1.17 times their covalent radii and 0.7 Å of both atoms' shortest: Pd–Rh 31.0 per nm² at 2.73–2.76 Å, Pd–Th 10.3 per nm² at 2.85–2.86 Å", "structure": {"cell_A": [[5.791, 0.0, 0.0], [-2.896, 5.015, 0.0], [0.0, 0.0, 34.56]], "symbols": "Th Rh Rh Rh Th Rh Rh Rh Th Rh Rh Rh Th Rh Rh Rh Th Rh Rh Rh O Co O Pd O Co O Pd O Co O Pd O Co O Pd O Co O Pd O Co O Pd O Co O Pd O Co O Pd", "substrate_atoms": 20, "positions_from_the_learned_potential_A": [[-0.0, 3.34, 6.6], [4.31, 0.85, 6.77], [2.9, 3.3, 6.77], [1.49, 0.86, 6.77], [-2.89, 5.01, 9.02], [1.43, 2.52, 9.03], [-0.0, 4.99, 9.04], [-1.43, 2.52, 9.03], [2.9, 1.67, 11.37], [-1.45, 4.18, 11.37], [0.0, 1.67, 11.37], [1.45, 4.18, 11.37], [0.0, 3.35, 13.73], [4.35, 0.84, 13.72], [2.89, 3.35, 13.72], [1.44, 0.84, 13.72], [0.0, 0.01, 16.07], [1.48, 2.49, 16.06], [2.89, 0.04, 16.07], [4.3, 2.49, 16.06], [4.33, 0.83, 27.96], [-0.02, 1.67, 27.13], [1.43, 2.5, 26.17], [1.43, 2.5, 24.21], [1.44, 2.5, 22.21], [4.33, 0.83, 21.29], [-0.01, 1.66, 20.37], [-0.0, 1.75, 18.29], [1.43, 0.83, 27.96], [2.88, 1.67, 27.13], [4.33, 2.5, 26.17], [4.33, 2.5, 24.21], [4.33, 2.5, 22.21], [1.43, 0.83, 21.29], [2.88, 1.67, 20.35], [2.89, 1.67, 18.26], [2.88, 3.34, 27.96], [-1.47, 4.18, 27.13], [-0.02, 5.01, 26.17], [-0.02, 5.01, 24.21], [-0.01, 5.01, 22.21], [2.88, 3.34, 21.29], [-1.47, 4.18, 20.37], [-1.39, 4.14, 18.28], [-0.02, 3.34, 27.96], [1.43, 4.18, 27.13], [2.88, 5.01, 26.17], [2.88, 5.01, 24.21], [2.88, 5.01, 22.21], [-0.01, 3.34, 21.29], [1.44, 4.18, 20.38], [1.38, 4.14, 18.28]], "relaxed_positions_A": [[-0.0, 3.34, 6.6], [4.31, 0.85, 6.77], [2.9, 3.3, 6.77], [1.49, 0.86, 6.77], [-2.89, 5.01, 9.02], [1.43, 2.52, 9.03], [-0.0, 4.99, 9.04], [-1.43, 2.52, 9.03], [2.9, 1.67, 11.37], [-1.45, 4.18, 11.37], [0.0, 1.67, 11.37], [1.45, 4.18, 11.37], [-0.0, 3.34, 13.75], [4.35, 0.83, 13.71], [2.89, 3.34, 13.71], [1.44, 0.84, 13.71], [0.0, -0.0, 16.04], [1.49, 2.48, 16.08], [2.9, 0.06, 16.09], [4.29, 2.47, 16.09], [4.34, 0.84, 27.98], [-0.01, 1.67, 27.14], [1.44, 2.51, 26.19], [1.44, 2.5, 24.22], [1.45, 2.5, 22.23], [4.34, 0.83, 21.31], [-0.0, 1.66, 20.38], [0.0, 1.75, 18.28], [1.44, 0.84, 27.98], [2.89, 1.67, 27.14], [4.34, 2.51, 26.19], [4.34, 2.5, 24.22], [4.34, 2.5, 22.23], [1.44, 0.83, 21.31], [2.89, 1.67, 20.36], [2.9, 1.66, 18.3], [2.89, 3.35, 27.98], [-1.46, 4.18, 27.14], [-0.01, 5.01, 26.19], [-0.0, 5.01, 24.22], [-0.0, 5.01, 22.23], [2.89, 3.34, 21.31], [-1.46, 4.18, 20.38], [-1.37, 4.13, 18.29], [-0.01, 3.35, 27.98], [1.44, 4.18, 27.14], [2.89, 5.01, 26.19], [2.89, 5.01, 24.22], [2.89, 5.01, 22.24], [-0.0, 3.34, 21.31], [1.45, 4.18, 20.38], [1.38, 4.13, 18.28]], "largest_force_eV_per_A": 0.015}, "run_times": ["structure search with the learned potential PET-MAD and D3 (52 atoms): 96 s on 16 vCPUs (Intel Xeon).", "r²SCAN+rVV10 relaxation of a slab in our DFT code, 5 runs (20 to 52 atoms): 54 to 398 s each on 16 vCPUs (AMD EPYC, Intel Xeon).", "r²SCAN+rVV10 single point of a slab in our DFT code, 5 runs (20 to 52 atoms): 24 to 103 s each on 16 vCPUs (AMD EPYC, Intel Xeon)."]}